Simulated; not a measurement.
{"formula": "BaCa3Al8", "space_group": "R3m", "property": "plasma frequency and Fermi velocity", "method": {"name": "r²SCAN", "program": "The DFT code and BoltzTraP2 26.3.1", "known_error": "In our tests on 28 metals, its plasma frequencies missed the measured ones by 13% in the median and were mostly too high, most of all in the magnets Fe and FeSn, at 1.7 and 2.6 times the measured."}, "notes": ["BoltzTraP2 interpolated the bands from 98 irreducible k-points. The sums over the Fermi surface are at 300 K, without spin–orbit coupling. The plasma frequency is Drude's, unscreened. All electrons are taken to have one mean free path λ, which isn't calculated. Correlations that make electrons heavier are left out."], "structure": {"cell": {"a": 5.743, "c": 28.19}, "sites": [["Ba", "3a", 0, 0, 0], ["Ca", "3a", 0, 0, 0.1258], ["Ca", "3a", 0, 0, 0.5005], ["Ca", "3a", 0, 0, 0.6242], ["Al", "3a", 0, 0, 0.3127], ["Al", "3a", 0, 0, 0.8125], ["Al", "9b", 0.1658, 0.8342, 0.3988], ["Al", "9b", 0.1673, 0.8327, 0.8936]], "relaxed_in": "r²SCAN", "starting_structure": "a calculated one from the Alexandria database"}, "values": {"plasma_frequency_eV": 4.72, "rms_fermi_velocity_1e5_m_per_s": 6.37, "resistivity_times_mean_free_path_1e-16_ohm_m2": 14.6, "lowest_plasma_frequency_eV": 4.22, "highest_plasma_frequency_eV": 4.95, "resistivity_times_mean_free_path_along_best_axis_1e-16_ohm_m2": 13.4, "resistivity_times_mean_free_path_along_worst_axis_1e-16_ohm_m2": 18.1}, "ground_state": {"method": "r²SCAN", "program": "dft", "energy_above_hull_meV_per_atom": 45, "magnetic_order": "none"}, "notes_on_the_results": {"notes": ["The plasma frequency is 4.95 eV in the ab plane and 4.22 along c, with a root mean square of 4.72. On their own k-mesh, these sums have 0.47 states per eV and atom at the Fermi level.", "The resistivity times λ is 13.4 × 10⁻¹⁶ Ω m² in the ab plane and 18.1 along c, with a harmonic mean of 14.6."]}, "run_times": {"this_property": ["r²SCAN single point with band energies (12 atoms, 196 k-points, bands at 35 k-points): 23 s on 4 vCPUs (AMD EPYC).", "r²SCAN single point with band energies, 2 runs (12 atoms, 196 k-points): 13 s (bands at 98 k-points) and 22 s (bands at 320 k-points) on 16 vCPUs (AMD EPYC).", "BoltzTraP2, band interpolation and Boltzmann transport, 2 runs (12 atoms, 7 bands): 5 s (35 irreducible k-points) and 5 s (98 irreducible k-points) on 4 vCPUs (AMD EPYC).", "Together these used 12 vCPU-minutes."]}}